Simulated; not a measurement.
{"formula": "Pd3Al", "space_group": "I4/mcm", "property": "optical response and colour of a metal", "method": {"name": "r²SCAN", "program": "dft", "known_error": "In our tests on 21 metals, its reflectance near 633 nm missed the measured one by 4 percentage points in the median, but by 19 to 28 in copper, TiN and AuAl₂, and in an earlier test by 38 in VN."}, "notes": ["The spectrum is that of independent particles, without local fields or spin–orbit coupling. The free electrons' damping isn't calculated, but taken as 0.1 eV. The transitions between bands are smeared by 0.1 eV, and their lifetimes, which would smooth peaks and dips, are left out.", "A reflectance is a flat surface's at normal incidence, and the colour is that of its mirror reflection in daylight. They and ε are means over polarisations. The film is free-standing and has that mean ε, and the sunlight is AM1.5G. The sphere is far smaller than the wavelength, and a value for a range is a mean over photon energy.", "The lowest plasmon is taken as the first energy at which ε₁ rises through zero with an ε₂ under 2, or under 5 if that zero is sharp."], "structure": {"cell": {"a": 5.369, "c": 8.079}, "sites": [["Pd", "4a", 0, 0, 0.25], ["Pd", "8h", 0.1971, 0.6971, 0], ["Al", "4b", 0, 0.5, 0.25]], "relaxed_in": "r²SCAN", "starting_structure": "a calculated one from the Alexandria database"}, "values": {"unscreened_plasma_energy_of_free_electrons_eV": 4.79, "least_unscreened_plasma_energy_over_polarisations_eV": 4.66, "polarisation_of_plasmon_and_onset": "none, as they are those of the mean ε", "lowest_plasmon_eV": null, "interband_onset_eV": null, "reflectance_percent": {"450 nm": 60, "550 nm": 62, "633 nm": 59, "650 nm": 59}, "permittivity_at_633_nm": {"ε1": -3.1, "ε2": 23}, "interband_ε2": {"0.5 eV": 51, "0.75 eV": 42, "1 eV": 27, "1.25 eV": 25, "1.5 eV": 30, "2 eV": 22, "3 eV": 10, "5 eV": 6.5}, "plasmonic_quality_−ε1/ε2_at_633_nm": 0.14, "colour_CIELAB": {"L*": 82, "a*": -3, "b*": 1, "C*": 4}, "sunlight_absorbed_by_an_opaque_piece_percent": 38, "daylight_through_a_10_nm_film_percent": 19, "width_of_hyperbolic_range_eV": 0.0, "absorption_of_a_small_sphere_in_water_um2_per_um3": {"400 to 700 nm": 16, "700 to 1350 nm": 5.1}, "mean_interband_ε2_from_800_to_2500_nm": 34}, "ground_state": {"method": "r²SCAN", "program": "dft", "energy_above_hull_meV_per_atom": 12, "magnetic_order": "none"}, "notes_on_the_results": {"notes": ["The free electrons' plasma energy is 4.79 eV (4.9 across c and 4.7 along c). The mean ε₁ first rises through zero at 1.28 eV, but with an ε₂ of 26 that is too damped to count as a plasmon. The mean ε has no plasmon up to 24 eV.", "The mean ε₂ of the transitions between bands is already over 1 at 0.3 eV, the lowest energy that is looked at, so no onset is given.", "At 633 nm, by axis, ε is −7.2 + 23i across c and 5.1 + 23i along c. Depending on the polarisation, it reflects 62% across c and 53% along c, a contrast of 10 points by the unrounded values.", "The absorption of a small sphere of it in water has no strong, clear peak between 0.5 and 5 eV, but rises to 66 μm² per μm³ by 5 eV. The sphere's plasmon needs ε₁ near −3.5 and a small ε₂.", "From 6.25 eV to 7.04 eV, ε₁ is negative for one polarisation and positive for another, and that is the widest of several such stretches. But to count as hyperbolic it has to be larger in size than ε₂ in both, and no such range is 0.05 eV wide. Within that stretch it comes nearest at 6.72 eV, where ε is 0.30 + 4.4i across c and −0.33 + 3.8i along c."]}, "run_times": {"this_property": ["r²SCAN single point with independent-particle optics (8 atoms, 8×8×8 k-mesh, 125 bands, k·p interpolation between the k-points): 83 s on 4 vCPUs (AMD EPYC)."]}}